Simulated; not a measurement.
{"title": "Ordered monolayers of R–NH₂ (R = octadecyl) on bare monoclinic WO₃(001)", "method": "Plane-wave PAW DFT in VASP 6.6.1, at 0 K with no vibrations. rev-vdW-DF2 relaxed the structures, and r²SCAN+rVV10, optB88-vdW and BEEF-vdW are single points on those. The three vdW-DFs use VASP's recommended PAW datasets at 500 eV, and r²SCAN+rVV10 harder ones at 600 eV. The single points have real-space projectors, a dipole correction and on a metal a finer mesh of k-points than the relaxations. Smearing is Gaussian, of 0.15 eV on a metal and otherwise 0.03, and energies are extrapolated to none. At each density, rigid molecules with extended chains were packed from random starts, the learned potential PET-MAD-S with D3 relaxed and varied the best of those, and DFT relaxed the lowest few. The free molecule is the lowest of up to four conformers, with its chain extended. A second search on the potential began from the lowest arrangements of the heads and their protons that it had found with ethyl tails.", "known_errors": "This kind of calculation missed our marks against measured monolayers, each of which was compared at its measured density, or else at the one with the lowest energy per molecule. For 33 layers the change of work function was off by 0.5 to 0.6 eV (69 to 87%, by the functional), mostly too negative, which is about as poor as guessing one value. Only 8 of those were measured from a clean face, and there rev-vdW-DF2 was off by 0.4 eV (56%). The tilts of 22 were off by 23° (109%), mostly too large. The thicknesses of 13 were off by 18%, and the densities of 18 by 19%, both mostly too small. The energies are unchecked. A second, harder search of 55 random layers found a packing over 0.1 eV lower for 3 of them, by up to 0.3 eV (16%). It moved their changes of work function, which depend strongly on the packing, by about 0.14 eV (12%) on average, and by up to 1.6 eV. Finer k-points moved 16 layers' energies by at most 0.02 eV (0.3% on average). The layer is a perfect crystal with at most three molecules in its cell, on a flat face. So small a cell can space the heads unevenly, which overstates a layer's crowding. A real layer has disordered chains, domains and pinholes, and may rebuild the face, as thiolates do on Cu, Ag and Au by binding adatoms. The search started from the stated form of the head, with acidic protons free to move, so another form may be lower. No barrier to forming the layer, or to its falling apart, was calculated. The energies leave out the entropy that a gas loses on binding, and any solvent, so they don't by themselves say which density forms. ", "face": {"name": "bare monoclinic WO₃(001)", "made": "The slab was cut from the bulk crystal, with 4 layers of octahedra, of which the lowest 2 are held. Half of the outer W keep their upright O. Its back is bare and relaxed. It keeps the lattice constants of r²SCAN+rVV10, and was relaxed again in each layer's own cell.", "caveat": "The crystal's relaxed lattice is up to 2.5% from the measured one (Acta Cryst. B 25, 1420), and the slab's W planes lie 3 to 4% further apart than in that relaxed crystal."}, "molecule": {"formula": "C₁₈H₃₉N", "smiles": "NCCCCCCCCCCCCCCCCCC", "R": "octadecyl"}, "equation": "R–NH₂ → RNH₂*", "notation": "* marks what is on the face, and a negative energy is downhill from the clean face and the gas. A tilt is from the face's normal, and the thickness runs from the clean face's highest atom to each molecule's highest, both other than H, and is averaged over the cell's molecules. The change of work function is that of the vacuum level over the face, against that under the slab. It leaves out band bending.", "layers": [{"molecules_per_nm²": 3.69, "area_per_molecule_Å²": 27.1, "molecules_in_the_cell": 2, "k_points": "2×2", "energy_of_the_equation_per_molecule_eV": {"rev-vdW-DF2": -2.98, "r²SCAN+rVV10": -3.07, "optB88-vdW": -3.68, "BEEF-vdW": -2.21}, "energy_per_area_in_rev-vdW-DF2_eV_per_nm²": -11.0, "change_of_work_function_eV": {"rev-vdW-DF2": -1.99, "r²SCAN+rVV10": -1.99, "optB88-vdW": -1.99, "BEEF-vdW": -1.96}, "tilt_of_each_tail_degrees": [49, 50], "thickness_Å": 14.7, "gauche_bonds_within_the_cell's_tails": 0, "each_molecule's_bonds_to_the_face_Å": ["N–W 2.34", "N–W 2.36"], "packings_relaxed_with_the_potential": 240, "DFT's_other_packings_above_it_eV_per_molecule": [0.0, 0.06]}, {"molecules_per_nm²": 1.84, "area_per_molecule_Å²": 54.2, "molecules_in_the_cell": 1, "k_points": "2×2", "energy_of_the_equation_per_molecule_eV": {"rev-vdW-DF2": -2.84, "r²SCAN+rVV10": -2.96, "optB88-vdW": -3.5, "BEEF-vdW": -2.17}, "energy_per_area_in_rev-vdW-DF2_eV_per_nm²": -5.2, "change_of_work_function_eV": {"rev-vdW-DF2": -1.29, "r²SCAN+rVV10": -1.29, "optB88-vdW": -1.28, "BEEF-vdW": -1.27}, "tilt_of_each_tail_degrees": [71], "thickness_Å": 7.9, "gauche_bonds_within_the_cell's_tails": 0, "each_molecule's_bonds_to_the_face_Å": ["N–W 2.36"], "packings_relaxed_with_the_potential": 239, "DFT's_other_packings_above_it_eV_per_molecule": [0.0, 0.04]}], "between_the_densities": {"molecules_per_nm²_with_the_lowest_energy_per_molecule": {"rev-vdW-DF2": 3.69, "r²SCAN+rVV10": 3.69, "optB88-vdW": 3.69, "BEEF-vdW": 3.69}, "one_density_is_within_0.05_eV_of_the_lowest_in_every_method": true, "energy_of_each_added_molecule_eV": {"from 1.84 to 3.69 per nm²": {"rev-vdW-DF2": -3.1, "r²SCAN+rVV10": -3.2, "optB88-vdW": -3.9, "BEEF-vdW": -2.3}}, "note": "An added molecule's energy is a small difference between two layers, which magnifies their errors several times."}, "structure_of_one_layer": {"molecules_per_nm²": 3.69, "cell_Å": [[5.187, 5.208, 0.0], [-5.229, 5.208, 0.0], [0.0, 0.0, 60.0]], "atoms_Å": ["O -0.80 6.32 1.00 held", "O -1.10 1.44 1.01 held", "O 2.88 4.85 2.70 held", "O -2.56 7.49 2.78 held", "O -4.86 5.13 2.78 held", "W 4.05 6.33 2.66 held", "W -1.08 6.26 2.66 held", "O -2.29 4.81 2.75 held", "O 0.05 7.77 3.19 held", "W -3.74 3.76 3.41 held", "W 1.56 3.66 3.41 held", "O 0.37 5.11 3.17 held", "O 2.63 7.51 3.17 held", "O 0.11 2.53 3.24 held", "O 4.07 5.95 4.96 held", "O -1.42 6.23 4.98 held", "O 1.92 3.69 5.10 held", "O -3.69 4.07 5.10 held", "O 0.40 7.39 6.67 held", "O -2.21 2.54 6.73 held", "O 0.05 4.71 6.72 held", "W -1.01 6.20 6.66 held", "W -1.07 1.10 6.66 held", "O 0.46 2.13 6.73 held", "O 2.63 5.15 7.22 held", "W 1.60 3.62 7.29 held", "W -3.71 3.69 7.29 held", "O -0.02 9.96 7.22 held", "O -2.19 7.70 7.23 held", "O -2.53 5.11 7.28 held", "O -0.68 6.24 8.86 held", "O -0.98 1.37 8.87 held", "O 1.51 8.44 9.00", "O 1.18 3.58 9.01", "O 3.11 4.64 10.51", "O -2.57 7.25 10.60", "O -4.63 5.11 10.60", "W 4.23 6.13 10.59", "W -1.05 6.18 10.59", "O -2.04 4.59 10.61", "O 0.02 7.73 11.12", "W 1.60 8.74 11.15", "W 1.57 3.59 11.15", "O 0.54 5.14 11.13", "O 2.68 7.22 11.14", "O 0.09 2.47 11.22", "O 4.22 5.71 12.74", "O -1.37 6.10 12.74", "O 2.07 3.56 12.85", "O -3.55 3.95 12.87", "O 0.59 7.22 14.38", "O -1.98 2.44 14.44", "O 0.19 4.54 14.44", "W -0.87 6.05 14.46", "W 4.29 6.14 14.47", "O 0.68 1.93 14.46", "O 2.75 5.07 15.06", "W 1.77 3.47 15.01", "W 1.65 8.74 15.02", "O 0.11 9.81 15.09", "O -1.94 7.59 15.05", "O -2.38 5.01 15.12", "O 1.72 8.19 16.69", "O 1.27 3.39 16.69", "N -0.88 1.50 16.74", "C -0.71 0.56 17.88", "C -2.04 0.20 18.51", "C -1.86 -0.69 19.75", "C -3.17 -1.30 20.26", "C -2.94 -2.27 21.41", "C -4.20 -2.97 21.89", "C -3.93 -3.96 23.03", "C -5.18 -4.68 23.53", "C -4.91 -5.65 24.68", "C -6.16 -6.36 25.18", "C -5.89 -7.32 26.33", "C -7.15 -8.03 26.84", "C -6.88 -8.99 27.99", "C -8.14 -9.70 28.51", "C -7.86 -10.66 29.66", "C -9.12 -11.36 30.18", "C -8.83 -12.35 31.32", "C -10.09 -13.04 31.83", "H -1.76 2.03 16.89", "H -0.12 2.21 16.79", "H -0.06 1.04 18.64", "H -0.19 -0.34 17.53", "H -2.59 1.12 18.79", "H -2.67 -0.33 17.77", "H -1.38 -0.10 20.56", "H -1.16 -1.50 19.51", "H -3.67 -1.82 19.42", "H -3.86 -0.50 20.58", "H -2.47 -1.73 22.26", "H -2.19 -3.03 21.10", "H -4.67 -3.51 21.04", "H -4.94 -2.22 22.22", "H -3.46 -3.42 23.87", "H -3.18 -4.71 22.70", "H -5.94 -3.93 23.85", "H -5.65 -5.23 22.69", "H -4.16 -6.40 24.36", "H -4.44 -5.09 25.52", "H -6.91 -5.61 25.49", "H -6.63 -6.92 24.34", "H -5.14 -8.08 26.02", "H -5.43 -6.77 27.17", "H -7.62 -8.59 26.00", "H -7.90 -7.28 27.15", "H -6.41 -8.44 28.83", "H -6.14 -9.75 27.68", "H -8.61 -10.25 27.67", "H -8.88 -8.94 28.82", "H -7.12 -11.41 29.34", "H -7.39 -10.10 30.50", "H -9.61 -11.90 29.35", "H -9.85 -10.61 30.53", "H -8.11 -13.10 30.97", "H -8.34 -11.81 32.15", "H -10.60 -13.59 31.02", "H -10.81 -12.31 32.24", "H -9.86 -13.76 32.63", "N -0.27 6.01 16.73", "C -1.02 6.74 17.79", "C -2.21 5.95 18.32", "C -1.84 4.81 19.28", "C -3.07 4.14 19.89", "C -2.75 3.14 21.00", "C -4.00 2.44 21.55", "C -3.73 1.48 22.70", "C -4.99 0.78 23.21", "C -4.73 -0.19 24.37", "C -5.99 -0.90 24.87", "C -5.73 -1.87 26.01", "C -6.98 -2.58 26.51", "C -6.72 -3.55 27.67", "C -7.98 -4.26 28.17", "C -7.72 -5.22 29.33", "C -8.98 -5.93 29.83", "C -8.73 -6.85 31.02", "C -9.99 -7.55 31.51", "H 0.68 6.42 16.71", "H -0.13 5.03 17.01", "H -1.35 7.69 17.36", "H -0.33 6.97 18.62", "H -2.86 6.66 18.87", "H -2.81 5.57 17.48", "H -1.20 5.21 20.09", "H -1.23 4.04 18.75", "H -3.64 3.64 19.09", "H -3.74 4.92 20.31", "H -2.23 3.66 21.83", "H -2.04 2.38 20.63", "H -4.49 1.89 20.72", "H -4.73 3.21 21.87", "H -3.26 2.04 23.54", "H -2.98 0.73 22.40", "H -5.74 1.53 23.52", "H -5.46 0.22 22.37", "H -3.98 -0.94 24.06", "H -4.27 0.36 25.21", "H -6.74 -0.15 25.18", "H -6.46 -1.45 24.02", "H -4.98 -2.62 25.70", "H -5.26 -1.32 26.86", "H -7.45 -3.14 25.67", "H -7.73 -1.83 26.83", "H -6.26 -2.99 28.51", "H -5.97 -4.30 27.36", "H -8.44 -4.82 27.33", "H -8.73 -3.51 28.47", "H -6.97 -5.97 29.02", "H -7.25 -4.66 30.17", "H -9.42 -6.51 29.00", "H -9.74 -5.17 30.10", "H -7.97 -7.61 30.74", "H -8.28 -6.27 31.84", "H -10.45 -8.15 30.71", "H -10.75 -6.82 31.84", "H -9.79 -8.22 32.36"]}, "run_times": ["rev-vdW-DF2 relaxation of a molecule in VASP, with the learned potential PET-MAD-S choosing the steps, 2 runs (58 atoms): 467 to 495 s each on 32 vCPUs (AMD EPYC).", "single points of a molecule in VASP, in rev-vdW-DF2, optB88-vdW, BEEF-vdW (58 atoms): 461 s on 32 vCPUs (AMD EPYC).", "single points of a molecule in VASP, in r²SCAN+rVV10 (58 atoms): 605 s on 32 vCPUs (AMD EPYC).", "search over packings with the learned potential PET-MAD-S and D3, 6 runs (84 to 180 atoms): 439 to 1,539 s each on 32 vCPUs (AMD EPYC, Intel Xeon).", "rev-vdW-DF2 relaxation in VASP, with the learned potential PET-MAD-S choosing the steps, 9 runs (64 to 180 atoms): 1,187 to 4,843 s each on 32 vCPUs (AMD EPYC, Intel Xeon).", "single points in VASP, in rev-vdW-DF2, optB88-vdW, BEEF-vdW, 3 runs (64 to 180 atoms): 644 to 1,401 s each on 32 vCPUs (AMD EPYC, Intel Xeon).", "single points in VASP, in r²SCAN+rVV10, 3 runs (64 to 180 atoms): 1,117 to 1,783 s each on 32 vCPUs (AMD EPYC, Intel Xeon).", "single points in VASP, in rev-vdW-DF2, with spin, 2 runs (122 to 180 atoms): 1,007 to 1,324 s each on 32 vCPUs (AMD EPYC, Intel Xeon).", "search over packings with the learned potential PET-MAD-S and D3, 6 runs (74 to 122 atoms): 608 to 1,111 s each on 16 vCPUs (AMD EPYC)."]}